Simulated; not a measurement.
{"formula": "Y2Se2S", "space_group": "Immm", "property": "electric field gradients and quadrupole couplings", "method": {"name": "r²SCAN+rVV10", "program": "dft", "known_error": "In our tests on 74 crystals, 83 quadrupole couplings of various elements lay typically 10% from the measured ones, and within 25% four times in five, though small ones can be far off."}, "notes": ["The gradients are for atoms at rest. Vzz is the tensor's principal value of largest size. A coupling is the size of eQVzz/h, for the isotope's tabulated quadrupole moment Q (Stone, IAEA, INDC(NDS)-0833, 2021).", "The remaining notes are on the crystal's structure and ground state.", "The gap in r²SCAN+rVV10 is typically 20 to 30% too narrow, by our tests."], "caution": "Some of these results are doubtful; see the notes after them.", "values": {"sites": {"Y": {"Vzz_1e21_V_per_m2": 2.19, "asymmetry": 0.18}, "Se": {"Vzz_1e21_V_per_m2": -2.46, "asymmetry": 0.89}, "S": {"Vzz_1e21_V_per_m2": -3.15, "asymmetry": 0.65, "Vzz_axis": "along b", "isotope": "33S", "quadrupole_coupling_size_MHz": 5.28, "highest_NQR_line_MHz": 2.82}}}, "structure": {"cell": {"a": 3.971, "b": 5.656, "c": 12.222}, "sites": [["Y", "4i", 0, 0, 0.1567], ["Se", "4j", 0.5, 0, 0.3223], ["S", "2b", 0, 0.5, 0.5]], "relaxed_in": "r²SCAN+rVV10", "starting_structure": "a calculated one, made by putting other elements into a structure from the Materials Project or the Crystallography Open Database and relaxing it with the learned potential PET-OMat"}, "ground_state": {"method": "r²SCAN+rVV10", "program": "dft", "energy_above_hull_meV_per_atom": 37, "magnetic_order": "none"}, "notes_on_the_results": {"notes": ["By Löwdin's projections, S's p orbital along the axis of Vzz holds 1.68 electrons, and the two across it 1.59 each on average. These counts move charge from anions to cations, so they compare only between sites with like neighbours, and to about 0.03 electron. In our tests an imbalance of under 0.2 electron followed the gradient poorly.", "Where the asymmetry is near 1, Vzz's sign and axis say little.", "The remaining notes are on the crystal's structure and ground state.", "The crystal lies 37 meV per atom above another structure of this formula, one built by analogy with a form of Sm₂Se₂S, in space group Cmcm."]}, "run_times": {"this_property": ["r²SCAN+rVV10 single point with electric field gradients (5 atoms, 320 k-points): 11 s on 4 vCPUs (AMD EPYC).", "r²SCAN+rVV10 single point (5 atoms, 320 k-points): 13 s on 4 vCPUs (AMD EPYC).", "Together these used 96 vCPU-seconds."]}}